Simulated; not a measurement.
{"formula": "SrLaSn", "space_group": "P6_3/mmc", "property": "plasma frequency and Fermi velocity", "method": {"name": "r²SCAN", "program": "The DFT code and BoltzTraP2 26.3.1", "known_error": "In our tests on 28 metals, its plasma frequencies missed the measured ones by 13% in the median and were mostly too high, most of all in the magnets Fe and FeSn, at 1.7 and 2.6 times the measured."}, "notes": ["BoltzTraP2 interpolated the bands from 210 irreducible k-points. The sums over the Fermi surface are at 300 K, without spin–orbit coupling. The plasma frequency is Drude's, unscreened. All electrons are taken to have one mean free path λ, which isn't calculated. Correlations that make electrons heavier are left out."], "values": {"plasma_frequency_eV": 3.27, "rms_fermi_velocity_1e5_m_per_s": 4.23, "resistivity_times_mean_free_path_1e-16_ohm_m2": 20.3, "lowest_plasma_frequency_eV": 2.66, "highest_plasma_frequency_eV": 4.24, "resistivity_times_mean_free_path_along_best_axis_1e-16_ohm_m2": 11.9, "resistivity_times_mean_free_path_along_worst_axis_1e-16_ohm_m2": 31.4}, "structure": {"cell": {"a": 5.691, "c": 7.208}, "sites": [["Sr", "2a", 0, 0, 0], ["La", "2c", "1/3", "2/3", 0.25], ["Sn", "2d", "1/3", "2/3", 0.75]], "relaxed_in": "r²SCAN", "starting_structure": "a calculated one from the Open Quantum Materials Database"}, "ground_state": {"method": "r²SCAN", "program": "dft", "energy_above_hull_meV_per_atom": 94, "magnetic_order": "none"}, "notes_on_the_results": {"notes": ["The plasma frequency is 2.66 eV in the ab plane and 4.24 along c, with a root mean square of 3.27. On their own k-mesh, these sums have 0.77 states per eV and atom at the Fermi level.", "The resistivity times λ is 31.4 × 10⁻¹⁶ Ω m² in the ab plane and 11.9 along c, with a harmonic mean of 20.3."]}, "run_times": {"this_property": ["r²SCAN single point with band energies, 2 runs (6 atoms, 294 k-points): 13 s (bands at 40 k-points) and 14 s (bands at 95 k-points) on 4 vCPUs (AMD EPYC).", "r²SCAN single point with band energies, 3 runs (6 atoms, 294 k-points): from 7 s (bands at 210 k-points) to 11 s (bands at 320 k-points) on 16 vCPUs (AMD EPYC), summing to 27 s.", "BoltzTraP2, band interpolation and Boltzmann transport, 3 runs (6 atoms): from 2 s (4 bands, 40 irreducible k-points) to 3 s (5 bands, 210 irreducible k-points) on 4 vCPUs (AMD EPYC), summing to 8 s.", "Together these used 9.5 vCPU-minutes."]}}